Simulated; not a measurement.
{"formula": "Na2ZnMn2O6", "space_group": "C2/m", "property": "refractive index and optical absorption", "method": {"name": "r²SCAN+U by independent particles, moved to HSE06's gap, without excitons, local fields, phonons or spin–orbit coupling", "program": "dft", "known_error": "We have no test on magnets, and in our tests on 54 other crystals with direct gaps over 1.2 eV, it missed the refractive index measured below the gap by 3% on average."}, "notes": ["In a magnet one shift for all transitions is crude, and those within an ion's own shell, which colour many such crystals, are missing.", "The onsets share the error of HSE06's gap. In our tests on 44 magnetic insulators of 3d metals, HSE06 missed the measured gap, mostly an edge of absorption, by 0.7 eV on average, and was usually too wide.", "Coordinates of k are in the reciprocal axes of the conventional cell.", "The remaining notes are on the crystal's structure and ground state.", "In our tests on oxides, the gap in r²SCAN with a U missed measured ones by 0.5 eV on average, and was about as often too wide as too narrow.", "r²SCAN+U can choose the wrong magnetic order, or give one to a crystal that really has none."], "caution": "The crystal's structure or ground state is in some doubt; see the notes after the results.", "values": {"refractive_index_at_long_wavelengths": 2.12, "electronic_permittivity": 4.49, "refractive_index_at_589_nm": 2.21, "refractive_index_at_589_nm_by_polarisation": {"perpendicular to the ab plane": 2.01, "along a": 2.31, "along b": 2.31}, "birefringence_at_long_wavelengths": 0.258, "birefringence_at_589_nm": 0.305, "abbe_number": 16, "onset_of_direct_absorption_at_1_per_μm_eV": 3.49, "onset_above_band_gap_eV": 0.09, "onset_of_direct_absorption_at_10_per_μm_eV": 4.17, "direct_absorption_at_589_nm_per_μm": 0, "efficiency_of_an_ideal_solar_cell_0.5_μm_thick_by_direct_absorption_percent": 1.3}, "structure": {"cell": {"a": 5.014, "b": 8.834, "c": 5.643, "beta": 106.19}, "sites": [["Na", "4g", 0, 0.1606, 0], ["Zn", "2c", 0, 0, 0.5], ["Mn", "4h", 0, 0.3346, 0.5], ["O", "4i", 0.2935, 0, 0.3111], ["O", "8j", 0.2368, 0.1826, 0.6902]], "relaxed_in": "r²SCAN+U (U = 1.7 eV on Mn)", "starting_structure": "a calculated one from the Alexandria database"}, "ground_state": {"method": "r²SCAN+U", "program": "dft", "energy_above_hull_meV_per_atom": 0, "magnetic_order": "ferromagnetic", "kind_of_order_is_decided_in_this_method": false}, "notes_on_the_results": {"notes": ["Every transition is moved up by 1.33 eV, which makes the least direct gap 3.49 eV, as in HSE06. The band gap in HSE06 is 3.41 eV, and without phonons nothing is absorbed between the two.", "The transition across r²SCAN+U's least direct gap, at a point near k = (0.71, 0, −0.3), is weak: its Kane energy 2|p|²/m is 0.18 eV, as a mean over polarisations. The first transition at that point whose mean Kane energy is 1 eV or more lies 1.58 eV higher.", "Some polarisation reaches 1 per μm at 3.49 eV, and at 3.62 eV all of them do, a spread of 0.13 eV. The first polarisation lies perpendicular to the bc plane and the last along b, 90° apart.", "Up to 10 eV, the mean ε₂, smoothed by 0.1 eV, has peaks of 6.6 at 5.1 eV, 7.3 at 5.7 eV, 5.2 at 6.6 eV and 4.1 at 7.9 eV.", "The remaining notes are on the crystal's structure and ground state.", "The magnetic order is undecided, since the lowest states are too close to rank with confidence.", "The gap depends on the order: in r²SCAN+U and on the same k-points, another state, with opposed spins and no net moment, has a gap that is 0.11 eV wider."]}, "run_times": {"this_property": ["HSE06 single point with band energies (11 atoms, 4×4×4 k-mesh, bands at 4 k-points, spin-polarised): 21 s on 16 vCPUs (Intel Xeon).", "r²SCAN+U single point with independent-particle optics (11 atoms, 360 k-points, 90 bands, k·p interpolation between the k-points, spin-polarised): 87 s on 16 vCPUs (Intel Xeon).", "r²SCAN+U single point with independent-particle optics (11 atoms, 360 k-points, 1 k-point for the optics, 26 empty bands, spin-polarised): 42 s on 16 vCPUs (Intel Xeon).", "Together these used 40 vCPU-minutes."]}}